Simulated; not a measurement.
{"formula": "Ca5Sn2As6", "space_group": "Pbam", "property": "point defect", "of": {"defect": "As on Sn's site"}, "method": {"name": "r²SCAN+rVV10 supercell at one k-point, searched from several starting structures in PBEsol, corrected for its size, and set against HSE06's band edges", "program": "VASP 6.6.1, with our DFT code for the band edges and the permittivity, and pydefect 0.10.1 for the correction"}, "notes": ["Charges from +1 to −1 were calculated, in a supercell of 78 atoms whose images lie 11.8 Å apart. There, at one mean-value k-point, away from Γ, VASP relaxed eleven defect structures with PBEsol, and then, with r²SCAN+rVV10, the best at each charge that the defect held. A relaxation stops, often at its first step in the second functional, once it is predicted to gain under 4 meV more in the first or 8 meV in the second, and that gain is counted. One that runs out of steps may have up to 50 meV left. The size correction (after Kumagai and Oba) uses a static permittivity of 18 to 21 by axis."], "caution": "Some of these results are doubtful; see the notes after them.", "values": {"host_band_gap_eV": 0.8, "stable_charges": [1, 0, -1], "transition_levels": [{"charges": "+1/0", "above_valence_band_eV": 0.28, "below_conduction_band_eV": 0.52}, {"charges": "0/-1", "above_valence_band_eV": 0.5, "below_conduction_band_eV": 0.3}], "formation_energy_with_fermi_level_at_valence_band_top_eV": {"+1": 0.59, "0": 0.87, "-1": 1.37}, "formation_energy_with_fermi_level_in_mid_gap_eV": 0.87, "growth_for_these_energies": {"favours_the_defect": "most", "chemical_potentials_from_elements_at_0_K_eV": {"As": -0.09, "Sn": -0.35}, "in_equilibrium_with": ["solid CaAs₃ from the Materials Project", "solid Ca₂As₃ from the Materials Project"]}, "opposite_growth": {"chemical_potentials_from_elements_at_0_K_eV": {"As": -0.66, "Sn": -0.05}, "in_equilibrium_with": ["solid Ca₅As₄ (structure by analogy)", "solid CaSnAs from Alexandria"], "adds_to_formation_energy_eV": 0.88}, "unpaired_electrons": {"+1": 0, "0": 1, "-1": 0}, "capture_of_a_carrier": {"charge_before": -1, "captures": "hole", "zero_phonon_line_eV": 0.5, "relaxation_energy_eV": 0.2, "mean_phonon_energy_meV": 20, "huang_rhys_factor": 9.8, "classical_barrier_to_nonradiative_capture_eV": 0.11, "emission_peak_if_radiative_eV": 0.3, "emission_width_at_300_K_eV": 0.25}}, "structure": {"cell": {"a": 11.806, "b": 13.577, "c": 4.124}, "sites": [["Ca", "2a", 0, 0, 0], ["Ca", "4g", 0.1234, 0.2396, 0], ["Ca", "4g", 0.128, 0.5656, 0], ["Sn", "4h", 0.2141, 0.8927, 0.5], ["As", "4g", 0.1259, 0.7982, 0], ["As", "4h", 0.0674, 0.3877, 0.5], ["As", "4h", 0.1693, 0.0808, 0.5]], "relaxed_in": "r²SCAN+rVV10", "starting_structure": "a calculated one from the Materials Project"}, "ground_state": {"method": "r²SCAN+rVV10", "program": "our DFT code", "energy_above_hull_meV_per_atom": 0, "magnetic_order": "none"}, "notes_on_the_results": {"notes": ["Aligned by the mean electrostatic potential, HSE06's valence-band top lies 0.14 eV below r²SCAN+rVV10's, and its conduction-band bottom 0.13 eV above r²SCAN+rVV10's, whose gap is 0.53 eV with the supercell's settings. These values leave out spin–orbit coupling, which hardly changes the ground state's gap. Unless it is said below, a deep level stays put while those edges move, so its depth changes by that edge's shift.", "At a charge of +1, it has 4 As at 2.46 to 2.54 Å, where Sn had 4 As at 2.58 to 2.64 Å. At a charge of 0, with one unpaired electron and 69% of the atoms' spin on five As, it has 4 As at 2.48 to 2.61 Å, where Sn had 4 As at 2.58 to 2.64 Å. At a charge of −1, it has 4 As at 2.52 to 2.69 Å, where Sn had 4 As at 2.58 to 2.64 Å.", "At a charge of −1 the defect can capture a hole from the valence-band top, which frees 0.50 eV. The atoms then move, by 3.2 amu^½ Å in mass-weighted distance, and give 0.20 eV to phonons, so the emission peaks at 0.30 eV. Of that relaxation, 0.06 eV is the correction for the cell's size, mostly for the ions' polarisation beyond it. The motion and its forces are only those within the cell. By the forces that set off that motion, the phonons' mean energy is 20 meV, and so the Huang–Rhys factor is 9.8. That makes the band 0.15 eV wide at half its height in the cold, and 0.25 eV at 300 K. The two states' parabolas cross 0.11 eV up, which is the classical barrier to capture without light. Any error in HSE06's gap passes into these energies. Stiff modes rule the phonons' mean energy, so the Huang–Rhys factor is a lower bound. In our tests in GaN, this method's emission peaks were 0.15 to 0.9 eV too low.", "Not every starting structure settled in the search for a distortion that traps an electron at a charge of +1, so a lower state at a charge of 0 may have been missed.", "The charge 0 is stable by only 0.11 eV, which is within this method's error, so it may not be stable at all. Only the nearest neighbours are listed, so longer bonds may be left out.", "The remaining notes are on the crystal's structure and ground state.", "At its size, the gap in r²SCAN+rVV10 is typically 20 to 40% too narrow, by our tests, and can be under half the real one."], "on_the_method": {"known_error": "This sort of defect wasn't checked systematically, but donors' levels deeper than 0.1 eV were 0.4 eV from measured ones on average, and anion vacancies' 0.6 eV; formation energies were 0.5 eV off for Schottky and Frenkel pairs, nearly all in halides, and a like calculation of neutral oxygen vacancies was 0.8 eV off."}}, "run_times": {"this_property": ["Our DFT code, r²SCAN single point (26 atoms, 20 k-points): 49 s on 4 vCPUs (AMD EPYC).", "Our DFT code, r²SCAN single point (26 atoms, 72 k-points): 22 s on 16 vCPUs (AMD EPYC).", "Our DFT code, r²SCAN single point with band energies, 2 runs (26 atoms, 40 k-points): 20 s (bands at 21 k-points) and 45 s (bands at 75 k-points) on 16 vCPUs (AMD EPYC).", "Our DFT code, HSE06 single point with band energies (26 atoms, 24 k-points, bands at 7 k-points): 7.2 min on 32 vCPUs (AMD EPYC).", "Our DFT code, r²SCAN single point with band energies (26 atoms, 32 k-points, bands at 4 k-points): 47 s on 4 vCPUs (AMD EPYC).", "Our DFT code, r²SCAN DFPT Γ-point phonons, permittivity and Born charges with their ground state (26 atoms, 72 k-points, further k-points of its own for the field's response): 9.7 min on 16 vCPUs (AMD EPYC).", "pydefect, finite-size charge corrections, 11 runs: 2 to 3 s each on 4 vCPUs (AMD EPYC), summing to 32 s.", "Its runs, timed or not, include those on the perfect crystal, and any on an element, but not those behind its hull of competing phases."]}}